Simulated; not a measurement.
{"formula": "Sc2VRu5B2", "space_group": "P4/mbm", "property": "Mössbauer parameters", "of": {"nucleus": "99Ru"}, "method": {"name": "r²SCAN", "program": "dft", "known_error": "In our tests its isomer shifts missed 11 measured ones by 0.06 mm/s on average, of a range of 1.9."}, "notes": ["The parameters are for atoms at rest. Velocities are for the γ ray of 89.4 keV. The coupling is eQVzz, for the excited level's tabulated quadrupole moment Q of +231 mb (Stone, IAEA, INDC(NDS)-0833, 2021). A site's number counts its element's sites in the structure's order.", "The isomer shift is against Ru metal, from the density at the nucleus by a straight line that is fitted to the measured shifts of 11 sites. Four of those are complex ions, which we calculated in salts of our own choice. We haven't compared this nucleus's calculated couplings with measured ones.", "Where the asymmetry is near 1, the signs and Vzz's axis say little."], "values": {"sites": {"Ru1": {"isomer_shift_mm_per_s": -0.11, "quadrupole_coupling_mm_per_s": 0.68, "Vzz_1e21_V_per_m2": 8.79, "asymmetry": 0.95, "Vzz_axis": "at right angles to c"}, "Ru2": {"isomer_shift_mm_per_s": -0.1, "quadrupole_coupling_mm_per_s": -0.22, "Vzz_1e21_V_per_m2": -2.88, "asymmetry": 0.09, "Vzz_axis": "at right angles to c"}}, "mean_isomer_shift_mm_per_s": -0.1}, "structure": {"cell": {"a": 9.302, "c": 3.001}, "sites": [["Sc", "4g", 0.1741, 0.6741, 0], ["V", "2a", 0, 0, 0], ["Ru", "2c", 0, 0.5, 0.5], ["Ru", "8j", 0.071, 0.2115, 0.5], ["B", "4g", 0.3763, 0.8763, 0]], "relaxed_in": "r²SCAN", "starting_structure": "a calculated one from the Alexandria database"}, "ground_state": {"method": "r²SCAN", "program": "dft", "energy_above_hull_meV_per_atom": 0, "magnetic_order": "none"}, "notes_on_the_results": {"notes": ["At Ru2, a coarser mesh of k-points changes the quadrupole coupling by 0.01 mm/s.", "By Löwdin's projections, Ru1's d orbitals hold 7.34 electrons, and dxy + dx²−y² − (dxz + dyz)/2 − dz² is −0.34, with z along the axis of Vzz; Ru2's d orbitals hold 7.35 electrons, and dxy + dx²−y² − (dxz + dyz)/2 − dz² is +0.19, with z along the axis of Vzz. These counts move charge from anions to cations, so they compare only between sites with like neighbours, and to about 0.03 electron. A positive imbalance makes Vzz more positive, but uneven p orbitals, which aren't counted, often outweigh it."]}, "run_times": {"this_property": ["r²SCAN single point with electric field gradients, 2 runs (20 atoms): 15 s (352 k-points) and 19 s (700 k-points) on 16 vCPUs (AMD EPYC).", "r²SCAN single point (20 atoms, 352 k-points): 22 s on 16 vCPUs (AMD EPYC).", "Together these used 15 vCPU-minutes."]}}